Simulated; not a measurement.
{"material": "Ta₂AlC on AlN(0001)", "family": "contacts to nitride semiconductors", "design": {"semiconductor": "AlN", "face": "(0001)", "contact": "Ta2AlC"}, "name": "Ta₂AlC on AlN(0001)", "semiconductor": "AlN", "semiconductor_face": "(0001)", "contact": "Ta2AlC", "contact_structure": "MAX phase", "contact_space_group": "P6_3/mmc", "spin": "none, so any magnetic order is left out", "terminating_element": null, "segregated_element": null, "method": "Periodic cells of alternating semiconductor and contact, each with two interfaces and its own orientation of the contact, which takes the strain. The learned potential PET-MAD chose each cell's endings and arrangement. Our DFT code then relaxed all but the semiconductor's middle in r²SCAN (PAW, 480 eV). A barrier joins r²SCAN's Fermi level to the bulk's HSE06 band edges through the electrostatic potential in that middle, with spin–orbit coupling in the valence edge. It is the named face's, and the interface energy is the mean of that face's and the opposite one's. The interface energy is against the bulk semiconductor and the strained contact, whose strain energy is the learned potential's, at the chemical potentials given, which are in the middle of any range that is left free, and against the pure element for any added atoms. That with no reservoir has each cell at the potentials that favour it least, of those that the two crystals allow. A relaxation has settled once its forces are under 0.12 eV/Å and the next step promises under 0.03 eV, or once they are under 0.35 eV/Å and two steps have gained under 0.03 eV.", "check_against_measurements": {"summary": "This method failed its comparison with measurements on such contacts. Against published electron barriers of 13 contacts on GaN and AlN, it was 1.16 eV off (root mean square), though studies of n-type and p-type layers differ by more than that among themselves. Within one study, the difference between two contacts was 1.00 eV off, which is worse than the 0.42 eV of predicting none. AlGaN₂, BN, most compounds and interface energies are unchecked. That comparison came before the search was made to favour stoichiometric faces, and a rerun of most of its cases was still worse than predicting none. The calculated gaps of GaN and AlN are 3.15 and 5.61 eV, against a measured 3.43 (Liu et al., MRS Proceedings) and 6.02 (Physical Review B 82, 075208, 2010). So these values are this method's, and aren't known to be a real contact's.", "properties": {}}, "notes": ["with one cell, the barrier is that of the arrangement found, and another search could give a different one", "on this polar face the barrier is rough, as the potential's slope in the semiconductor's middle is followed in a straight line to the face", "every interface is clean and at 0 K; the search lets the outer 3 to 4 Å of each crystal mix, which for a reactive metal can take up most or all of the contact, as that may be only 11 Å thick", "the search is short and can miss the lowest arrangement, and the barriers have no image lowering or band bending", "the k-mesh is shifted to leave out the zone's centre, so states at a band's very edge aren't sampled; a negative barrier means that the Fermi level lies in the band, and its size is rough", "VASP supplied the band edges' small steps from the k-mesh to the true extrema, and the spin–orbit shift", "in choosing the cells, any more or less N than a stoichiometric face has was priced at whichever end of the semiconductor's range of chemical potentials favours it least", "the search could add or remove outer atoms, so the element that meets the contact needn't be the one that usually ends this face"], "electron_barrier_eV": 1.94, "hole_barrier_eV": 3.67, "hse06_band_gap_eV": 5.61, "interface_energy_J_per_m2": 1.17, "interface_energy_with_no_reservoir_J_per_m2": 1.96, "values_are": "means over the cells", "cells_without_a_result": 0, "barrier_standard_error_eV": 0.27, "barrier_standard_error_is": "from the 0.27 eV by which such a contact's cells usually scatter", "chemical_potentials_against_the_elements_eV": {"Al": -0.83, "N": -2.43, "Ta": -0.41, "C": -0.83}, "cells": [{"contact_face": "(0001)", "contact_strains_percent": [1.0, 1.0], "area_angstrom2": 25.1, "formula": "C12Al36N27Ta24", "electron_barrier_eV": 1.94, "hole_barrier_eV": 3.67, "interface_energy_J_per_m2": 1.17, "rough_electron_barrier_at_the_opposite_face_eV": 2.78, "k_mesh": [6, 6, 1], "largest_force_eV_per_angstrom": 0.026, "relaxation_settled": true, "thickest_mixed_layer_angstrom": 0.0, "contact_atoms": 45, "contact_atoms_over_3.6_angstrom_from_the_semiconductors": 39, "structure_from_the_learned_potential": {"lattice_angstrom": [[0.0, 5.38, 0.0], [-4.659, -2.69, 0.0], [-1.567, -2.687, 48.05]], "species": ["Ta", "Ta", "Ta", "C", "C", "C", "Ta", "Ta", "Ta", "N", "N", "N", "Al", "Al", "Al", "N", "N", "N", "Al", "Al", "Al", "N", "N", "N", "Al", "Al", "Al", "N", "N", "N", "Al", "Al", "Al", "N", "N", "N", "Al", "Al", "Al", "N", "N", "N", "Al", "Al", "Al", "N", "N", "N", "Al", "Al", "Al", "N", "N", "N", "Al", "Al", "Al", "N", "N", "N", "Al", "Al", "Al", "Ta", "Ta", "Ta", "C", "C", "C", "Ta", "Ta", "Ta", "Al", "Al", "Al", "Ta", "Ta", "Ta", "C", "C", "C", "Ta", "Ta", "Ta", "Al", "Al", "Al", "Ta", "Ta", "Ta", "C", "C", "C", "Ta", "Ta", "Ta", "Al", "Al", "Al"], "cartesian_positions_angstrom": [[-4.652, -0.902, -14.843], [-1.546, -0.902, -14.843], [-3.099, 1.788, -14.843], [-3.097, -1.799, -13.586], [-4.65, 0.891, -13.586], [-1.544, 0.891, -13.586], [-1.544, 2.683, -12.357], [-3.097, -0.007, -12.357], [-4.65, -2.697, -12.357], [-1.551, 2.687, -10.258], [-3.104, -0.003, -10.258], [-4.656, 2.687, -10.258], [-1.552, 4.48, -9.661], [-3.104, 1.79, -9.661], [-4.657, -0.9, -9.661], [-1.553, -0.898, -7.781], [-3.106, 1.792, -7.781], [-4.659, -0.898, -7.781], [-3.106, -0.001, -7.166], [-1.553, 2.688, -7.166], [-4.659, -2.691, -7.166], [-3.106, -0.001, -5.279], [-0.0, -0.001, -5.279], [-1.553, 2.689, -5.279], [-0.0, 1.792, -4.672], [-1.553, 4.482, -4.673], [-3.106, 1.792, -4.672], [0.0, 1.793, -2.781], [-1.553, 4.483, -2.781], [-3.106, 1.793, -2.781], [-3.106, 0.0, -2.193], [0.0, 0.0, -2.193], [-1.553, 2.69, -2.193], [-3.106, 0.0, -0.294], [0.0, 0.0, -0.294], [-1.553, 2.69, -0.294], [0.0, 1.793, 0.294], [-1.553, 4.483, 0.294], [-3.106, 1.793, 0.294], [0.0, 1.793, 2.193], [-1.553, 4.483, 2.193], [-3.106, 1.793, 2.193], [-3.106, 0.0, 2.781], [0.0, 0.0, 2.781], [-1.553, 2.69, 2.781], [-3.106, 0.0, 4.698], [0.0, 0.0, 4.698], [-1.553, 2.69, 4.698], [0.0, 1.794, 5.254], [-1.553, 4.484, 5.254], [-3.106, 1.794, 5.254], [-1.552, -0.895, 7.184], [-4.658, -0.895, 7.184], [-3.105, 1.795, 7.184], [-3.106, 0.002, 7.722], [0.0, 0.002, 7.722], [-1.552, 2.691, 7.722], [-3.106, 0.001, 9.666], [-1.554, 2.691, 9.666], [-0.0, 5.38, 9.666], [-0.001, 1.794, 10.215], [-3.107, 1.794, 10.215], [-1.554, -0.895, 10.215], [-3.108, 0.006, 12.4], [-1.555, 2.695, 12.4], [-0.002, 0.006, 12.4], [-0.001, 3.59, 13.665], [-3.106, -1.789, 13.665], [-1.554, 0.9, 13.665], [-3.108, 1.799, 14.9], [-0.002, 1.799, 14.9], [-1.555, -0.891, 14.9], [-0.009, 0.003, 17.123], [-1.562, 2.693, 17.123], [-3.115, 0.003, 17.123], [-1.558, -0.892, 19.348], [-3.111, 1.797, 19.348], [-0.005, 1.797, 19.348], [-1.556, 0.899, 20.585], [-3.109, -1.791, 20.585], [-0.003, 3.589, 20.585], [-0.003, 0.002, 21.827], [-1.556, 2.692, 21.827], [-3.109, 0.002, 21.827], [-1.561, -0.897, 24.057], [-3.114, 1.793, 24.057], [-0.008, 1.793, 24.057], [-0.004, -0.001, 26.282], [-1.557, 2.689, 26.282], [-3.11, -0.001, 26.282], [-1.556, 0.894, 27.519], [-3.109, -1.795, 27.519], [-0.003, 3.584, 27.519], [-1.556, -0.898, 28.76], [-3.109, 1.792, 28.76], [-0.004, 1.792, 28.76], [-0.01, -0.003, 30.981], [-1.563, 2.686, 30.981], [-3.116, -0.003, 30.981]]}, "structure_relaxed_in_r2scan": {"lattice_angstrom": [[0.0, 5.38, 0.0], [-4.659, -2.69, 0.0], [-1.555, -2.689, 48.081]], "species": ["Ta", "Ta", "Ta", "C", "C", "C", "Ta", "Ta", "Ta", "N", "N", "N", "Al", "Al", "Al", "N", "N", "N", "Al", "Al", "Al", "N", "N", "N", "Al", "Al", "Al", "N", "N", "N", "Al", "Al", "Al", "N", "N", "N", "Al", "Al", "Al", "N", "N", "N", "Al", "Al", "Al", "N", "N", "N", "Al", "Al", "Al", "N", "N", "N", "Al", "Al", "Al", "N", "N", "N", "Al", "Al", "Al", "Ta", "Ta", "Ta", "C", "C", "C", "Ta", "Ta", "Ta", "Al", "Al", "Al", "Ta", "Ta", "Ta", "C", "C", "C", "Ta", "Ta", "Ta", "Al", "Al", "Al", "Ta", "Ta", "Ta", "C", "C", "C", "Ta", "Ta", "Ta", "Al", "Al", "Al"], "cartesian_positions_angstrom": [[-4.658, -0.897, -14.782], [-1.552, -0.897, -14.783], [-3.105, 1.793, -14.782], [-3.104, -1.794, -13.527], [-4.656, 0.895, -13.527], [-1.55, 0.895, -13.527], [-1.552, 2.689, -12.31], [-3.105, -0.001, -12.31], [-4.658, -2.69, -12.31], [-1.552, 2.69, -10.207], [-3.105, -0.0, -10.207], [-4.658, 2.69, -10.207], [-1.553, 4.483, -9.661], [-3.106, 1.793, -9.661], [-4.659, -0.897, -9.661], [-1.553, -0.897, -7.755], [-3.106, 1.793, -7.755], [-4.659, -0.896, -7.755], [-3.106, 0.0, -7.172], [-1.553, 2.69, -7.172], [-4.659, -2.69, -7.172], [-3.106, -0.0, -5.268], [0.0, 0.0, -5.268], [-1.553, 2.69, -5.268], [-0.0, 1.793, -4.684], [-1.553, 4.483, -4.684], [-3.106, 1.793, -4.684], [0.0, 1.793, -2.781], [-1.553, 4.483, -2.781], [-3.106, 1.793, -2.781], [-3.106, 0.0, -2.193], [0.0, 0.0, -2.193], [-1.553, 2.69, -2.193], [-3.106, 0.0, -0.294], [0.0, 0.0, -0.294], [-1.553, 2.69, -0.294], [0.0, 1.793, 0.294], [-1.553, 4.483, 0.294], [-3.106, 1.793, 0.294], [0.0, 1.793, 2.193], [-1.553, 4.483, 2.193], [-3.106, 1.793, 2.193], [-3.106, 0.0, 2.781], [0.0, 0.0, 2.781], [-1.553, 2.69, 2.781], [-3.107, 0.0, 4.683], [-0.0, -0.001, 4.683], [-1.552, 2.69, 4.683], [-0.0, 1.793, 5.267], [-1.554, 4.483, 5.267], [-3.106, 1.794, 5.267], [-1.553, -0.897, 7.169], [-4.659, -0.896, 7.169], [-3.106, 1.793, 7.169], [-3.106, -0.0, 7.754], [-0.0, 0.0, 7.754], [-1.554, 2.69, 7.754], [-3.107, 0.0, 9.655], [-1.554, 2.69, 9.655], [-0.001, 5.38, 9.655], [-0.001, 1.793, 10.271], [-3.106, 1.793, 10.271], [-1.554, -0.897, 10.271], [-3.103, -0.002, 12.586], [-1.55, 2.688, 12.586], [0.003, -0.002, 12.586], [0.001, 3.586, 13.82], [-3.105, -1.794, 13.82], [-1.552, 0.896, 13.82], [-3.107, 1.793, 15.052], [-0.001, 1.793, 15.052], [-1.554, -0.896, 15.052], [0.001, -0.001, 17.26], [-1.552, 2.688, 17.26], [-3.105, -0.001, 17.26], [-1.555, -0.896, 19.467], [-3.108, 1.794, 19.467], [-0.002, 1.794, 19.467], [-1.551, 0.895, 20.712], [-3.104, -1.795, 20.712], [0.002, 3.585, 20.712], [0.007, -0.004, 21.956], [-1.546, 2.685, 21.956], [-3.099, -0.004, 21.956], [-1.551, -0.898, 24.163], [-3.104, 1.792, 24.163], [0.002, 1.792, 24.163], [0.005, -0.003, 26.374], [-1.548, 2.686, 26.374], [-3.101, -0.003, 26.374], [-1.552, 0.895, 27.616], [-3.105, -1.794, 27.616], [0.001, 3.585, 27.616], [-1.557, -0.895, 28.859], [-3.11, 1.795, 28.859], [-0.004, 1.795, 28.859], [0.001, -0.002, 31.064], [-1.552, 2.688, 31.064], [-3.105, -0.002, 31.064]]}}], "notes_on_the_results": {"notes": ["the search could add or remove atoms at the chemical potentials given, as if from a reservoir, and the interface energy includes what that gained; had the two crystals been their only source, with pure elements left over, the same cells would give 1.96 J/m², or less if those elements reacted in turn"]}, "run_times": ["structure search with the learned potential PET-MAD, 2 runs (99 to 231 atoms): 503 to 1,326 s each on 16 vCPUs (AMD EPYC).", "r²SCAN relaxation in our DFT code (99 atoms): 194 s on 16 vCPUs (AMD EPYC).", "r²SCAN single point in our DFT code (99 atoms): 256 s on 16 vCPUs (AMD EPYC)."]}